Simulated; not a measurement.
{"formula": "BiSb3S6", "space_group": "P2_1/m", "property": "lattice thermal conductivity", "of": {"temperature_K": 600}, "method": {"name": "the phonons' Boltzmann equation with three-phonon, four-phonon and isotope scattering, and wave-like tunnelling between branches, on forces from r²SCAN+rVV10", "program": "The DFT code, phono3py 4.13 and FourPhonon 1.3, with our own scripts for the force constants", "known_error": "In our tests near 300 K, some in PBEsol, crystals that were too anharmonic for this method or had imaginary modes came out at 0.3 to 4 times the measured value."}, "notes": ["The crystal is taken as perfectly ordered, and any mixing of its elements on one kind of site, as in a solid solution, would usually lower the conductivity, and greatly if their masses differ widely.", "An element's sites are numbered in the order in which the structure lists them.", "Wavevectors q are in the reciprocal axes of the conventional cell.", "The vibrations are calculated without spin–orbit coupling, which can shift them with such heavy atoms.", "The remaining notes are on the crystal's structure and ground state.", "Without spin–orbit coupling, a narrow gap in r²SCAN+rVV10 of a compound of Sb, Te, Hg or Tl can be too wide as well as too narrow.", "With spin–orbit coupling a gap in r²SCAN+rVV10 is usually too narrow, so it needn't be nearer the real one than the gap without."], "caution": "Some of these results are doubtful; see the notes after them.", "values": {"conductivity_W_per_m_K": null}, "structure": {"cell": {"a": 11.314, "b": 3.868, "c": 11.591, "beta": 100.21}, "sites": [["Bi", "2e", 0.1803, 0.25, 0.0144], ["Sb", "2e", 0.3419, 0.25, 0.4112], ["Sb", "2e", 0.5783, 0.25, 0.1589], ["Sb", "2e", 0.9665, 0.25, 0.6916], ["S", "2e", 0.1245, 0.25, 0.4525], ["S", "2e", 0.2715, 0.25, 0.7945], ["S", "2e", 0.62, 0.25, 0.4437], ["S", "2e", 0.6159, 0.25, 0.9572], ["S", "2e", 0.7844, 0.25, 0.7751], ["S", "2e", 0.9591, 0.25, 0.1152]], "relaxed_in": "r²SCAN+rVV10", "starting_structure": "a calculated one from the Alexandria database"}, "ground_state": {"method": "r²SCAN+rVV10", "program": "dft", "energy_above_hull_meV_per_atom": 22, "magnetic_order": "none"}, "notes_on_the_results": {"notes": ["The conductivity isn't settled, since at 600 K the calculated widths of its phonons are on average 21.4% of their frequencies, counting none as over 100%, and we trust this perturbation theory only up to 8%. The fitted force constants give no imaginary phonon.", "Much of the heat would pass by tunnelling between modes, which this method overestimates in a crystal of weakly bound layers, chains or molecules. The solution itself came to 0.54 W/(m K), as a mean over directions. That and the figures below may be far off, and count as no values. In our tests, crystals that were too anharmonic mostly came out at 0.4 to 0.9 times their measured conductivities, but CuI at 4 times. The force constants were fitted to the forces in 70 randomly displaced supercells, with Born charges found by perturbation theory with r²SCAN.", "By direction, the solution came to 0.44 W/(m K) along a, 0.79 along b and 0.36 along c, and its principal values are 0.32, 0.51 and 0.79. The lowest lies 26° from c. The lowest isn't settled, since much of it is tunnelling between modes, which this method overestimates across weakly bound layers or chains. The middle principal value, 0.51, may be too high, since 76% of it is tunnelling between modes, which this method overestimates across weakly bound chains or molecules.", "The heat capacity is 1.63 MJ/(m³ K). In displacements as large as classical thermal motion's, the cubic forces are 26% of the harmonic ones. The strongest bonds set that figure, which says little of a loosely held atom. Over all the modes, most of which carry little heat, the phonons' widths are on average 21.4% of their frequencies. Four-phonon collisions make 28% of the scattering of those that carry the heat.", "Half of the heat is carried by phonons below 44 cm⁻¹, and nine tenths below 133, in a spectrum that reaches 349. Half is carried by free paths of over 1.3 nm, in modes that hold 1.9% of the heat capacity. Half is carried by phonons that are faster than 1.6 km/s, and half by those that live longer than 0.86 ps. These medians follow whichever modes still carry the heat, so more scattering can raise them.", "By frequency, in steps of 25 cm⁻¹ from zero, the shares of the heat are 31, 21, 18, 11, 7, 4, 2, 1 and 1%, with 5% above 225. By branch, counted from the lowest at each wavevector, the first 6 carry 13, 14, 14, 3, 3 and 3%, and the other 54 together 51%.", "These are the 8 modes with the largest shares of the heat on this mesh of 325 wavevectors, each with its number of equivalent wavevectors, its frequency, speed and lifetime, and their joint share: branch 3 at q = (0, 1/13, 0), ×2, 28 cm⁻¹, 3.8 km/s, 4.6 ps, 4.0%; branch 2 at q = (0, 0, 1/5), ×2, 10 cm⁻¹, 2.1 km/s, 12 ps, 2.8%; branch 3 at q = (0, 0, 1/5), ×2, 16 cm⁻¹, 2.6 km/s, 7.8 ps, 2.7%; branch 2 at q = (1/5, 0, −1/5), ×2, 12 cm⁻¹, 2.3 km/s, 9.4 ps, 2.4%; branch 1 at q = (1/5, 0, 0), ×2, 7 cm⁻¹, 1.9 km/s, 12 ps, 2.3%; branch 3 at q = (1/5, 0, −1/5), ×2, 20 cm⁻¹, 2.2 km/s, 8.0 ps, 2.0%; branch 3 at q = (1/5, 0, 0), ×2, 20 cm⁻¹, 3.4 km/s, 2.8 ps, 1.7%; branch 1 at q = (0, 1/13, 1/5), ×4, 16 cm⁻¹, 1.8 km/s, 5.1 ps, 1.6%. The modes nearest Γ also stand for the longer waves that the mesh misses, so their shares, and those of the lowest frequencies, depend on the mesh. The four-phonon rates are sampled at random, so the lifetime and share of a mode that is scattered mostly that way can be far off.", "It would be 15% higher without four-phonon scattering, the same with one isotope of each element, and the same by relaxation times, which treat every collision as resisting the flow. Tunnelling between modes gives 68% of it, or 0.37 W/(m K), which is left out of the shares of the heat above. Our own correction for the longest sound waves, which phono3py's mesh samples poorly, gives 4% of the conductivity. In grains of 100 nm, whose walls scatter every phonon, it is 0.53 W/(m K), or 98% as much. Of the heat in those grains, tunnelling aside, half is carried below 50 cm⁻¹ and nine tenths below 136, and the lowest three branches carry 38%. Tunnelling isn't calculated again for the mean values without four-phonon scattering, with one isotope of each element and in grains, but is held at 0.37 W/(m K).", "By the fitted force constants, the lowest optical mode at Γ is 27 cm⁻¹, moving the atoms mostly along b, with 70% of its kinetic energy on Sb (66% on Sb3) and 24% on Bi; and the lowest mode of the waves that double the cell, at q = (1/2, 0, 0), is 13 cm⁻¹, moving the atoms mostly along c, with 72% of its kinetic energy on Bi, 17% on Sb (11% on Sb1) and 11% on S. Under 40 cm⁻¹ the fit can be off by tens of cm⁻¹, and can hide a weak instability.", "At 600 K its phonons are strongly damped. Heat then also shifts their frequencies, which is left out, and can change the value by a third or more.", "Its harmonic spectrum, by frozen waves, leaves it unsettled whether any mode is imaginary."]}, "run_times": {"this_property": ["Drawing of randomly displaced supercells: 2 s on 4 vCPUs (AMD EPYC).", "r²SCAN+rVV10 single point, 46 runs: from 12 s (60 atoms, 5 k-points) to 63 s (100 atoms, 2×2×2 k-mesh) on 16 vCPUs, summing to 21 min.", "r²SCAN+rVV10 single point, 9 runs: from 3 s (60 atoms, 2×2×2 k-mesh) to 4 s (100 atoms, 2×2×2 k-mesh) on one H100 GPU, summing to 31 s.", "r²SCAN+rVV10 single point, 19 runs: from 35 s (60 atoms, 5 k-points) to 3.1 min (80 atoms, 2×2×2 k-mesh) on 4 vCPUs, summing to 27 min.", "r²SCAN DFPT permittivity and Born charges with their ground state (20 atoms, 48 k-points, further k-points of its own for the field's response): 96 s on 16 vCPUs (Intel Xeon 6975P-C).", "phono3py and FourPhonon, phonon Boltzmann transport with three-phonon scattering and randomly sampled four-phonon processes, after a fit of force constants to given forces (20 atoms, 325 three-phonon q-points): 6.8 min on 16 vCPUs (AMD EPYC).", "Together these used 9.7 vCPU-hours and 31 s of an H100."]}}